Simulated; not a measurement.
{"formula": "SrIn6Sn4", "space_group": "P-6m2", "property": "Mössbauer parameters", "of": {"nucleus": "119Sn"}, "method": {"name": "r²SCAN", "program": "dft", "known_error": "In our tests its isomer shifts missed 27 measured ones by 0.12 mm/s on average, and its splittings were typically a quarter off, and too large for tin(II)."}, "notes": ["The parameters are for atoms at rest. Velocities are for the γ ray of 23.87 keV. The splitting has the sign of eQVzz, for the excited level's tabulated quadrupole moment Q of −132 mb (Stone, IAEA, INDC(NDS)-0833, 2021). A site's number counts its element's sites in the structure's order.", "The isomer shift is against CaSnO₃ or SnO₂, from the density at the nucleus by a straight line that is fitted to the measured shifts of 27 sites. How well it ranks similar crystals hasn't been tested.", "Spin–orbit coupling is left out, which can move the gradients at and beside In and Sn. In our tests it moved some heavy elements' by next to nothing, and Bi's in Bi₂Se₃ by over half.", "The remaining notes are on the crystal's structure and ground state.", "r²SCAN puts grey tin, the reference for Sn, about 0.1 eV per atom too far below white tin, the metal (against the real difference in Mehl et al., arXiv:2010.07168). So a metal's formation energy can be about 0.1 eV too high for each Sn atom, as our fit to measured intermetallics also finds, with a wide scatter. That changes its energy above the hull only where elemental Sn is a competing phase."], "caution": "Some of these results are doubtful; see the notes after them.", "values": {"sites": {"Sn1": {"isomer_shift_mm_per_s": 2.41, "quadrupole_splitting_mm_per_s": null}, "Sn2": {"isomer_shift_mm_per_s": 2.42, "quadrupole_splitting_mm_per_s": 0.66, "Vzz_1e21_V_per_m2": -7.93, "asymmetry": 0.21, "Vzz_axis": "at right angles to c"}}, "mean_isomer_shift_mm_per_s": 2.41}, "structure": {"cell": {"a": 9.289, "c": 4.288}, "sites": [["Sr", "1a", 0, 0, 0], ["In", "3j", 0.5388, 0.4612, 0], ["In", "3k", 0.1934, 0.8066, 0.5], ["Sn", "1c", "1/3", "2/3", 0], ["Sn", "3k", 0.8158, 0.1842, 0.5]], "relaxed_in": "r²SCAN", "starting_structure": "a calculated one from the Alexandria database"}, "ground_state": {"method": "r²SCAN", "program": "dft", "energy_above_hull_meV_per_atom": 122, "magnetic_order": "none"}, "notes_on_the_results": {"notes": ["At Sn1 the quadrupole splitting comes out as 0.22 mm/s in size. That isn't given as a value, since a coarser mesh of k-points changes it by 0.06 mm/s.", "By Löwdin's projections, Sn2's valence shell holds 1.42 s and 2.63 p electrons, of which the p orbital along the axis of Vzz holds 0.95 electrons, and the two across it 0.84 each on average. These counts move charge from anions to cations, so they compare only between sites with like neighbours, and to about 0.03 electron. In our tests an imbalance of under 0.2 electron followed the gradient poorly. In a few test crystals an s electron was worth about +3.6 mm/s of shift, and a p electron −0.4."]}, "run_times": {"this_property": ["r²SCAN single point with electric field gradients (11 atoms, 735 k-points): 22 s on 16 vCPUs (Intel Xeon).", "r²SCAN single point with electric field gradients (11 atoms, 324 k-points): 59 s on 4 vCPUs (Intel Xeon).", "r²SCAN single point (11 atoms, 324 k-points): 76 s on 4 vCPUs (Intel Xeon).", "Together these used 15 vCPU-minutes."]}}